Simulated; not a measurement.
{"formula": "ZrSnSe3", "space_group": "C2/m", "property": "spin–orbit splittings at the band edges", "method": {"name": "r²SCAN with spin–orbit coupling", "program": "dft", "known_error": "In our tests on 11 semiconductors with no atom heavier than tellurium, r²SCAN's split-off energies were typically 5% under the measured ones (in Carrier and Wei, arXiv:cond-mat/0403409), while its gaps are usually too narrow, and its spin splittings have had only one test against measurement (Sakano et al., arXiv:1205.3005)."}, "notes": ["The bands, and so the gap, were made self-consistent with spin–orbit coupling, with no atom moved.", "The crystal has an inversion, which with time reversal keeps every level twofold, so no band's spins are split.", "Coordinates of k are in the reciprocal axes of the conventional cell."], "caution": "The crystal's structure or ground state is in some doubt; see the notes after the results.", "structure": {"cell": {"a": 17.566, "b": 3.862, "c": 10.087, "beta": 122.13}, "sites": [["Zr", "4i", 0.1663, 0, 0.3127], ["Sn", "4i", 0.3691, 0, 0.1746], ["Se", "4i", 0.1737, 0, 0.0424], ["Se", "4i", 0.2036, 0, 0.6033], ["Se", "4i", 0.4517, 0, 0.7917]], "relaxed_in": "r²SCAN+rVV10", "starting_structure": "a calculated one from the Alexandria database"}, "values": {"r²SCAN_gap_without_the_coupling_eV": 0.82, "r²SCAN_gap_with_the_coupling_eV": 0.79, "valence_top_at": "near k = (0.54, 0, −0.15)", "conduction_bottom_at": "near k = (0.58, 0, −0.5)", "valence_spin_splitting_meV": 0, "valence_spin_splitting_coefficient_α_eV_Å": 0, "conduction_spin_splitting_meV": 0, "conduction_spin_splitting_coefficient_α_eV_Å": 0}, "measured": ["Measured on SnZrSe3 (orthorhombic needle-like phase, Pnma): band gap 1.07 eV (powder, diffuse reflectance).", "Measured on SnZrSe3 (orthorhombic needle-like phase, Pnma): band gap 1.0 eV (single crystal, 300 K, spectroscopic ellipsometry)."], "ground_state": {"method": "r²SCAN+rVV10", "program": "dft", "energy_above_hull_meV_per_atom": 84, "magnetic_order": "none"}, "notes_on_the_results": {"notes": ["Without the coupling, neither edge is a threefold level that lies clear of the other bands, so no split-off energy is given.", "The remaining notes are on the crystal's structure and ground state.", "The crystal lies 84 meV per atom above another structure of this formula, one built by analogy with a form of ZrSnS₃, in space group Pnma.", "At its size, the gap in r²SCAN+rVV10 is typically 20 to 40% too narrow, by our tests, and can be under half the real one."]}, "run_times": {"this_property": ["r²SCAN single point, 2 runs (10 atoms): 12 s (40 k-points) and 21 s (144 k-points) on 4 vCPUs (AMD EPYC).", "r²SCAN single point with band energies, 2 runs (10 atoms, 81 k-points): 11 s (bands at 51 k-points) and 13 s (bands at 149 k-points) on 16 vCPUs (AMD EPYC).", "r²SCAN single point with band energies, 2 runs (10 atoms, 81 k-points, bands at 15 k-points): 15 to 16 s each on 4 vCPUs (AMD EPYC).", "r²SCAN+SOC single point with band energies (10 atoms, 60 k-points, with a search for the band edges over many further k-points): 21 s on 16 vCPUs (AMD EPYC).", "Together these used 16 vCPU-minutes."]}}